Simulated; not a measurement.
{"formula": "Sr2CoN2", "space_group": "C2/m", "property": "magnetic ground state among collinear orders", "method": {"name": "r²SCAN", "program": "dft", "known_error": "On insulators without a U in our tests, it told rightly whether a magnet has a net moment or is an antiferromagnet in 124 of 135, missed measured ordered moments by 0.4 μB on average, and gave an order to 9 of 22 that really have none. Its competing phases and elements may have used any of our builds. Put on one zero, their energies agreed within 0.13 meV per atom in nine of ten, but about one magnetic run in fifty ended in another state."}, "notes": ["The moments are spins alone, and a site's is that within a sphere whose radius is about 0.4 of its atom's shortest bond.", "A label such as N1 counts that element's sites, in the structure's order."], "caution": "Some of these results are doubtful; see the notes after them.", "values": {"magnetic_order": "antiferromagnetic", "kind_of_order_is_decided_in_this_method": true, "net_moment_μB_per_formula_unit": 0.0, "site_moments_μB": {"Co": [1.68, -1.68], "N1": [0.17, -0.17], "N2": [0.13, -0.13]}, "list_of_orders": [{"order": "the ground state's order (spins opposed in all of the Co–Co pairs at 2.40 Å, half at 4.80 Å and none at 7.01 Å)", "energy_meV_per_magnetic_atom": -180}, {"order": "spins opposed in all of the Co–Co pairs at 2.40 Å, half at 4.80 Å and all at 7.01 Å", "energy_meV_per_magnetic_atom": -179}, {"order": "spins opposed in all of the Co–Co pairs at 2.40 Å, none at 4.80 Å and all at 7.01 Å", "energy_meV_per_magnetic_atom": -178}, {"order": "spins opposed in all of the Co–Co pairs at 2.40 Å, all at 4.80 Å and none at 7.01 Å", "energy_meV_per_magnetic_atom": -176}, {"order": "parallel spins", "energy_meV_per_magnetic_atom": 0}]}, "structure": {"cell": {"a": 11.342, "b": 5.286, "c": 7.177, "beta": 124.22}, "sites": [["Sr", "4i", 0.0531, 0, 0.2865], ["Sr", "4i", 0.3197, 0, 0.9082], ["Co", "4i", 0.3719, 0, 0.3788], ["N", "4i", 0.1941, 0, 0.116], ["N", "4i", 0.4736, 0, 0.6832]], "relaxed_in": "r²SCAN", "starting_structure": "a calculated one from the Alexandria database"}, "ground_state": {"method": "r²SCAN", "program": "dft", "energy_above_hull_meV_per_atom": 50}, "notes_on_the_results": {"notes": ["By their coarse meshes of k-points, the list's energies can be several meV off.", "The crystal lies 50 meV per atom above another structure of this formula, one built by analogy with a form of Sr₂NiN₂, in space group I4/mmm.", "Spins are opposed in all of the Co–Co pairs at 2.40 Å. The spins form (110) layers 1.2 to 3.4 Å apart, two up and two down.", "This is the lowest state found from 27 collinear starts. The list's distances and energies, per Co, are from rougher runs with fewer k-points, on one structure close to the final one. With the two compared states relaxed and with the full k-points, this state lies 159 meV per Co below parallel spins. The list leaves out further states, from −174 up.", "Without a U, the gap in r²SCAN of a compound with moments on an open d shell can be several times too narrow."]}}